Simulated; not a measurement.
{"formula": "ScGe3", "space_group": "Cmcm", "property": "electric field gradients and quadrupole couplings", "method": {"name": "r²SCAN", "program": "dft", "known_error": "In our tests on 74 crystals, 83 quadrupole couplings of various elements lay typically 10% from the measured ones, and within 25% four times in five, though small ones can be far off."}, "notes": ["The gradients are for atoms at rest. Vzz is the tensor's principal value of largest size. A coupling is the size of eQVzz/h, for the isotope's tabulated quadrupole moment Q (Stone, IAEA, INDC(NDS)-0833, 2021). A site's number counts its element's sites in the structure's order."], "caution": "Some of these results are doubtful; see the notes after them.", "structure": {"cell": {"a": 3.878, "b": 19.889, "c": 3.831}, "sites": [["Sc", "4c", 0, 0.0812, 0.25], ["Ge", "4c", 0, 0.4585, 0.25], ["Ge", "4c", 0, 0.6865, 0.25], ["Ge", "4c", 0, 0.812, 0.25]], "relaxed_in": "r²SCAN", "starting_structure": "a calculated one from the Alexandria database"}, "values": {"sites": {"Sc": {"Vzz_1e21_V_per_m2": -0.77, "asymmetry": 0.26, "Vzz_axis": "along c", "isotope": "45Sc", "quadrupole_coupling_size_MHz": 4.08, "highest_NQR_line_MHz": 0.868}, "Ge1": {"Vzz_1e21_V_per_m2": -8.22, "asymmetry": 0.99, "isotope": "73Ge", "quadrupole_coupling_size_MHz": 38.9, "highest_NQR_line_MHz": 5.95}, "Ge2": {"Vzz_1e21_V_per_m2": -7.6, "asymmetry": 0.79, "isotope": "73Ge", "quadrupole_coupling_size_MHz": 36.0, "highest_NQR_line_MHz": 5.69}, "Ge3": {"Vzz_1e21_V_per_m2": 6.84, "asymmetry": 0.96, "isotope": "73Ge", "quadrupole_coupling_size_MHz": 32.4, "highest_NQR_line_MHz": 4.98}}}, "ground_state": {"method": "r²SCAN", "program": "dft", "energy_above_hull_meV_per_atom": 63, "magnetic_order": "none"}, "notes_on_the_results": {"notes": ["At Ge1, Ge2 and Ge3, a coarser mesh of k-points may change the gradient by up to a quarter, or by 0.04 × 10²¹ V/m² where it is small.", "Where the asymmetry is near 1, Vzz's sign and axis say little."]}, "run_times": {"this_property": ["r²SCAN single point with electric field gradients, 2 runs (8 atoms): 10 s (1,280 k-points) and 17 s (2,700 k-points) on 16 vCPUs (AMD EPYC)."]}}